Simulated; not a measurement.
{"formula": "SrAu5Zn", "space_group": "I-4m2", "property": "relaxed structure and formation energy", "method": {"name": "r²SCAN", "program": "dft", "known_error": "On alloys and other crystals with few anions or none in our tests, it missed measured formation enthalpies by 0.05 eV per atom and volumes by 1.5% on average. Its competing phases and elements may have used any of our builds. Put on one zero, their energies agreed within 0.13 meV per atom in nine of ten, but about one magnetic run in fifty ended in another state."}, "notes": ["A learned potential took the relaxation's first steps, and DFT finished it. No distortion of lower symmetry was looked for, except any that an order of spins or orbitals brings, so the crystal may be unstable against one.", "The values with spin–orbit coupling rest on a further run, with no atom moved. All the others leave it out.", "The hull is built from a list of measured and predicted phases of these elements, in the same method. Most of those were relaxed by a learned potential and then loosely by DFT, which in a few left the potential's cell as it was.", "In our tests the cohesive energies of 22 transition metals missed by 0.4 eV per atom on average, and a compound carries its elements' errors in proportion.", "The states at the Fermi level are averaged over about 0.1 eV.", "A label such as Au1 counts that element's sites, in the structure's order.", "The formation energy is relative to fcc Sr (ferromagnetic in r²SCAN, unlike the real metal; the moments lower that metal by about 8 meV per Sr atom), fcc Au and hcp Zn.", "Our list of phases has no other structure of this formula, so none was compared."], "caution": "Some of these results are doubtful; see the notes after them.", "values": {"formation_energy_eV_per_atom": -0.45, "energy_above_hull_meV_per_atom": 16, "cohesive_energy_eV_per_atom": 3.36, "band_gap_eV": 0.0, "states_at_fermi_level_per_eV_per_atom": 0.32, "unenhanced_sommerfeld_coefficient_mJ_per_K2_per_mol_of_atoms": 0.76, "density_g_per_cm3": 13.74, "volume_Å3_per_atom": 19.65, "magnetic_order": "none", "formation_energy_with_spin_orbit_eV_per_atom": -0.451, "band_gap_with_spin_orbit_eV": 0.0, "states_at_fermi_level_with_spin_orbit_per_eV_per_atom": 0.33, "dimensions_of_bonding": 3, "is_polar": false, "nearest_neighbours_Å": {"Au–Zn": 2.66, "Au–Au": 2.81, "Sr–Au": 3.1}, "neighbours": {"Sr": "12 Au (4 at 3.10 and 8 at 3.32 Å)", "Au1": "2 Zn at 2.66 Å and 8 Au at 2.92 Å", "Au2": "6 Au (2 at 2.81, 2 at 2.88 and 2 at 2.92 Å), 2 Zn at 2.92 Å and 3 Sr (1 at 3.10 and 2 at 3.32 Å)", "Zn": "10 Au (2 at 2.66 and 8 at 2.92 Å)"}, "shortest_distances_of_other_pairs_Å": {"Sr–Zn": 3.83}, "lowest_mixture_of_other_formulas": [{"formula": "SrAu5", "space_group": "P6/mmm", "share_of_atoms": 0.514, "formation_energy_eV_per_atom": -0.482, "structure_is_from": "the Materials Project"}, {"formula": "SrAu8Zn4", "space_group": "I4/mmm", "share_of_atoms": 0.297, "formation_energy_eV_per_atom": -0.359, "structure_is_from": "Alexandria"}, {"formula": "Sr2Au6Zn3", "space_group": "R-3c", "share_of_atoms": 0.189, "formation_energy_eV_per_atom": -0.593, "structure_is_from": "the Materials Project"}], "energy_above_that_mixture_meV_per_atom": 16}, "structure": {"cell": {"a": 7.193, "c": 5.317}, "sites": [["Sr", "2a", 0, 0, 0], ["Au", "2c", 0, 0.5, 0.25], ["Au", "8g", 0.3045, 0.3045, 0], ["Zn", "2d", 0, 0.5, 0.75]], "relaxed_in": "r²SCAN", "before_relaxation": {"source": "a calculated one, made by putting other elements into a structure from the Materials Project or the Crystallography Open Database and relaxing it with the learned potential PET-OMat", "space_group": "I-4m2", "cell": {"a": 7.258, "c": 5.38}, "sites": [["Sr", "2a", 0, 0, 0], ["Au", "2c", 0, 0.5, 0.25], ["Au", "8g", 0.3053, 0.3053, 0], ["Zn", "2d", 0, 0.5, 0.75]]}}, "notes_on_the_results": {"notes": ["In a separate calculation of its elastic constants at 0 K, a strain lowered the structure's energy, so it came out mechanically unstable. These values are for it undistorted.", "No lower state came from starting with parallel spins."]}, "run_times": {"relaxation_and_ground_state": ["The learned potential PET-MAD, first guess at the structure, which DFT may not use (7 atoms): 14 s on 4 vCPUs (Intel Xeon).", "r²SCAN single point, 5 runs (7 atoms): from 9 s (256 k-points, light settings) to 18 s (640 k-points) on 4 vCPUs (Intel Xeon), summing to 69 s.", "r²SCAN relaxation (7 atoms, 7×7×7 k-mesh, 4 steps): 16 s on 4 vCPUs (Intel Xeon 6975P-C).", "r²SCAN single point with band energies (7 atoms, 320 k-points, bands at 216 k-points): 37 s on 4 vCPUs (Intel Xeon 6975P-C).", "r²SCAN single point with density of states (7 atoms, 6×6×6 k-mesh, 12×12×12 k-mesh for the density of states): 25 s on 4 vCPUs (Intel Xeon 6975P-C).", "r²SCAN+SOC single point with density of states (7 atoms, 6×6×6 k-mesh, 12×12×12 k-mesh for the density of states): 62 s on 4 vCPUs (Intel Xeon 6975P-C).", "Together these used 15 vCPU-minutes."]}}